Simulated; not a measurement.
{"formula": "WMnIr2", "space_group": "I4/mmm", "property": "magnetocrystalline anisotropy and orbital moments", "method": {"name": "r²SCAN with spin–orbit coupling, in the projected form, by second variation, summed by tetrahedra", "program": "dft", "known_error": "On 20 ferromagnetic metals in our tests, given their measured structures and orders, it had the measured easy direction for 16 and the anisotropy constant within a factor of two for 10, but another order can reverse its sign. r²SCAN has no unique form for spins that can tilt. On 60 random magnets with small cells, in the DFT code but with smearing, older PAW data and coarser k-meshes, the spin–orbit part in its multicollinear form, which we trust less, differed from the projected form's by a median of 21%, and had the other sign for 6. In the projected form, second variation came within 10% of self-consistent runs for 56 of the 58 of those that had both."}, "notes": ["With so heavy an element, second variation can be a third off a self-consistent result.", "The anisotropy is for 0 K, and includes the dipolar energy. We haven't tested the orbital moments against measurements.", "The remaining notes are on the crystal's structure and ground state.", "r²SCAN can give a metal moments that are too large, or that the real one lacks, and can choose the wrong order."], "values": {"anisotropy_constant_MJ_per_m3": 8.93, "anisotropy_energy_meV_per_magnetic_atom": 3.2, "easy_axis": "c", "direction_is_clear_of_the_k_point_error": true, "orbital_moments_μB": {"spins along c": {"W": -0.049, "Mn": 0.064}, "spins along a": {"W": -0.021, "Mn": 0.052}}}, "structure": {"cell": {"a": 3.904, "c": 7.493}, "sites": [["W", "2a", 0, 0, 0], ["Mn", "2b", 0, 0, 0.5], ["Ir", "4d", 0, 0.5, 0.25]], "relaxed_in": "r²SCAN", "starting_structure": "a calculated one from the Alexandria database"}, "ground_state": {"method": "r²SCAN", "program": "dft", "energy_above_hull_meV_per_atom": 56, "magnetic_order": "antiferromagnetic"}, "notes_on_the_results": {"notes": ["In the calculated order, spins are parallel out to 3.90 Å, and opposed in all of the Mn–Mn pairs at 4.65 Å and in none at 5.52 Å. The real crystal's pattern can be another.", "Spin–orbit coupling is added to the collinear state by second variation. In r²SCAN the spin moments within atomic spheres are W ±0.46, Mn ±3.35 μB. The magnetic atoms are taken to be those of Mn.", "The easy axis is c. Spins at right angles to it, along a, cost 3.18 meV per magnetic atom more, so K = 8.93 MJ/m³, to within about 0.35 from the k-points and how they are summed.", "In meV per magnetic atom, the energy along a less that along c is made of +2.95 from spin–orbit coupling in second variation with smearing, +0.25 from removing the smearing and −0.02 from the dipolar fields between the atoms (without a sample's shape). Half the change in each element's spin–orbit energy is W +2.38, Mn −0.25, Ir +0.15. That splits what two elements cause together equally between them, and would add up to the first part if second order were exact.", "Orbital moments are means over a site's atoms, projected on orthogonalised (Löwdin) atomic orbitals, in second variation, and positive where parallel to the atom's spin.", "The dipolar part is summed over the spin density of the run without spin–orbit coupling. It leaves out each atom's field on itself, taking an atom to be all the points that lie nearest to it.", "In its projected form, r²SCAN sees the spin density only along the direction that is being tested, so a tilt of the spins away from that direction has no exchange field.", "The finest k-mesh has 3,456 points. The directions' energies are summed on it by tetrahedra, which have no smearing but converge more slowly with the k-mesh. The density, the spin and orbital moments and the elements' shares have a Gaussian smearing of 0.1 eV. The PAW data and the cutoff, of 627 eV, are the defaults of the DFT code."]}, "run_times": {"this_property": ["r²SCAN single point (8 atoms, 432 k-points, spin-polarised): 56 s on 4 vCPUs (Intel Xeon).", "NumPy and SciPy, dipolar sum over the spin density: 9 s on 4 vCPUs (Intel Xeon).", "r²SCAN single point with force-theorem magnetic anisotropy, continued from the converged state (8 atoms, 432 k-points, 3,456-point k-mesh for the non-self-consistent bands, spin-polarised): 8.4 min on 4 vCPUs (Intel Xeon).", "Together these used 38 vCPU-minutes."]}}